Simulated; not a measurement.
{"formula": "Cs2AgPtO4", "space_group": "Amm2", "property": "effective masses", "method": {"name": "r²SCAN without spin–orbit coupling or phonons, as the bare bands' conductivity masses, averaged over each edge's carriers at 300 K", "program": "The DFT code and BoltzTraP2 26.3.1"}, "notes": ["A carrier's mass is the harmonic mean over directions.", "The distance to the next band is the least at one k-point, among the states within 0.1 eV of the edge.", "Spin–orbit coupling on its heavy atoms can change the masses markedly.", "The moments are held in their order, which a real crystal may have lost at 300 K. Another order, even of nearly the same energy, can halve or double a heavy mass.", "The remaining notes are on the crystal's structure and ground state.", "The magnetic orders were compared without spin–orbit coupling, which is strong on Pt, and can change which is lowest.", "r²SCAN can choose the wrong magnetic order, or give one to a crystal that really has none."], "caution": "Some of these results are doubtful; see the notes after them.", "structure": {"cell": {"a": 6.047, "b": 5.171, "c": 12.482}, "sites": [["Cs", "2a", 0, 0, 0], ["Cs", "2b", 0.5, 0, 0.3836], ["Ag", "2a", 0, 0, 0.6943], ["Pt", "2b", 0.5, 0, 0.6892], ["O", "4c", 0.2454, 0, 0.5885], ["O", "4c", 0.2541, 0, 0.7956]], "relaxed_in": "r²SCAN", "starting_structure": "a calculated one from the Open Quantum Materials Database"}, "values": {"electron_mass_mₑ": 15, "electron_masses_by_direction_mₑ": {"along a": 13, "along c": 15, "along b": 20}, "electron_density_of_states_mass_mₑ": 8.7, "effective_density_of_conduction_states_at_300_K_per_cm3": 6.4e+20, "distance_to_the_next_conduction_band_of_its_spin_eV": 0.27, "hole_mass_mₑ": 13, "hole_masses_by_direction_mₑ": {"along a": 8.8, "along b": 16, "along c": 18}, "hole_density_of_states_mass_mₑ": 7.1, "effective_density_of_valence_states_at_300_K_per_cm3": 4.8e+20, "distance_to_the_next_valence_band_of_its_spin_eV": 0.2}, "ground_state": {"method": "r²SCAN", "program": "dft", "energy_above_hull_meV_per_atom": 73, "magnetic_order": "antiferromagnetic"}, "notes_on_the_results": {"notes": ["The gap of these bands, 0.18 eV, is well under HSE06's, 1.33, but HSE06 can overstate the gaps of such compounds, so either may be the nearer.", "The real crystal may be a metal, without these band edges.", "The magnetic cell is twice as large as the crystal's primitive cell. That folds the bands, so the next band can be the same one, brought from another wavevector.", "The remaining notes are on the crystal's structure and ground state.", "Without a U, the gap in r²SCAN of a compound with moments on an open d shell can be several times too narrow."], "on_the_method": {"known_error": "We have no test on magnets or on bands as narrow as its electrons' and holes', whose masses depend strongly on the functional, and whose real carriers often hop as small polarons."}}, "run_times": {"this_property": ["r²SCAN single point with band energies, 4 runs (16 atoms, 320 k-points, spin-polarised): from 74 s (bands at 37 k-points) to 3.4 min (bands at 320 k-points) on 16 vCPUs, summing to 7.8 min.", "BoltzTraP2, band interpolation and Boltzmann transport (16 atoms, 10 bands, 110 irreducible k-points): 4 s on 4 vCPUs (AMD EPYC).", "Together these used 2.1 vCPU-hours."]}}